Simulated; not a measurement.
{"material": "amorphous W₆₄Ta₃₆", "family": "amorphous metals", "design": {"base": "Ta", "second": "W", "second_percent": 64, "third": null, "third_percent": 0, "fourth": null, "fourth_percent": 0}, "nominal_atomic_percent": {"Ta": 36.0, "W": 64.0}, "method": "One cell of this glass, which learned potentials quenched from the melt and DFT then relaxed. One cell's values scatter about the glass's. So fast a quench leaves more disorder than a real glass has, and the composition may really crystallise or unmix. VASP then calculated the cells in r²SCAN at one k-point, without spin. A cell counts as relaxed if no force is over 0.15 eV/Å. For the moduli, our DFT code relaxed the atoms of this cell further, to a tolerance of 0.01 eV/Å, in r²SCAN at one k-point, at VASP's volume and with spin treated as in VASP. No atom moved by more than 0.02 Å. Our DFT code then relaxed the atoms again under each of six strains, at ±1%. A cell gives no moduli if an atom then moves by over 0.15 Å. One k-point is coarse for a metal, so a finer mesh could move the moduli either way. The moduli are Voigt's averages, an upper bound. Neighbours are counted within the mean of their solid-angle shells, and their means are over the atoms. The mean bond length is over all those pairs. The check against measurements used each kind of bond's median instead, and not this mean. The formation energy is from the elements' crystals and molecules, whose runs had their own cutoff and k-meshes, with no correction.", "check_against_measurements": {"summary": "Against measurements on amorphous metals, this method's mean error, and its root-mean-square error in a change, were: density 3% high and 9% (31 cases); Young's modulus 9% low and 17% (58 cases, and 2 with no value). Over amorphous materials of all sorts, they were 1% high and 2% for 50 bond lengths, and 1% high and 13% for 53 coordination numbers. No formation energy or thermal conductivity was compared. Magnetisations were compared almost only for alloys rich in Fe, Co and Ni. The spins start parallel, so a dilute alloy can keep a moment here and really be no ferromagnet, as Co₄₅Y₅₅ did, with 0.12 T. Moduli for which DFT relaxed the atoms under strain, as here, weren't compared with measurements. In those that were, a learned potential proposed how the atoms shift, which relaxes them less fully, and so gives stiffer values. So this record's method is probably further below measured moduli, on average, than that comparison shows.", "properties": {"density": {"bar": "missed, with an error in a change of 9%, against a bar of 5.5% and 80% for predicting no change", "least_change_taken_as_resolved": "10%"}, "Young's modulus": {"bar": "unchecked", "least_change_taken_as_resolved": "22%"}}}, "atoms_in_the_cell": {"Ta": 36, "W": 64}, "density_g_per_cm3": 17.67, "youngs_modulus_gpa": 188.162, "mean_coordination": 12.92, "mean_bond_length_angstrom": 2.954, "formation_energy_ev_per_atom": 0.263, "bulk_modulus_gpa": 247.064, "shear_modulus_gpa": 68.519, "failures": [], "structure_from_the_learned_potential": {"cubic_cell_side_angstrom": 11.966, "positions_angstrom": {"Ta": [[4.331, 5.935, 9.611], [10.738, 1.011, 10.694], [6.364, 8.284, 8.2], [10.358, 5.579, 8.628], [2.102, 11.057, 2.492], [0.344, 10.165, 9.303], [8.378, 1.867, 0.741], [5.202, 0.497, 5.477], [10.655, 7.004, 5.794], [7.388, 3.719, 8.138], [3.594, 1.457, 2.052], [0.962, 4.68, 1.955], [1.747, 2.848, 7.301], [4.574, 3.085, 6.447], [6.322, 7.21, 5.373], [1.491, 1.872, 9.94], [1.055, 8.857, 4.682], [1.991, 7.577, 2.255], [7.275, 11.379, 7.412], [1.478, 5.012, 9.252], [5.743, 9.726, 5.599], [8.504, 9.033, 6.149], [3.578, 7.94, 6.5], [1.829, 10.294, 7.103], [11.783, 4.406, 11.265], [11.938, 0.485, 7.665], [5.23, 10.783, 2.889], [10.859, 9.598, 11.339], [8.048, 8.802, 10.559], [4.566, 10.423, 7.916], [6.881, 4.583, 5.33], [5.04, 3.108, 3.866], [5.259, 5.737, 0.097], [4.072, 1.274, 10.955], [0.596, 1.904, 3.134], [1.969, 9.015, 11.779]], "W": [[9.697, 6.654, 11.154], [0.145, 11.474, 4.585], [0.719, 7.528, 7.455], [3.974, 3.305, 9.014], [9.768, 11.838, 6.037], [6.661, 9.735, 0.685], [5.594, 3.168, 1.277], [2.709, 8.171, 9.091], [11.924, 9.624, 2.033], [7.687, 11.275, 4.605], [8.275, 11.244, 2.182], [3.59, 5.208, 2.349], [2.828, 5.397, 7.112], [11.356, 7.125, 3.17], [10.983, 0.136, 1.56], [10.598, 3.006, 1.368], [3.171, 0.716, 7.83], [1.537, 6.254, 4.647], [9.512, 4.12, 6.068], [9.225, 3.567, 10.452], [9.509, 10.816, 8.88], [7.609, 1.125, 10.056], [9.164, 1.611, 7.955], [0.209, 4.839, 6.554], [0.227, 7.341, 10.093], [6.173, 3.417, 10.698], [1.182, 2.063, 0.58], [8.679, 6.615, 3.933], [8.138, 3.632, 3.117], [4.222, 5.517, 4.922], [6.146, 10.873, 10.125], [10.068, 9.64, 4.014], [11.043, 4.382, 3.973], [7.109, 8.747, 3.261], [8.719, 11.24, 11.632], [4.982, 8.438, 10.717], [4.56, 8.172, 1.377], [6.146, 5.811, 2.789], [7.338, 7.199, 0.782], [7.534, 1.969, 5.673], [7.381, 6.119, 9.908], [4.086, 10.815, 0.403], [1.26, 11.543, 11.866], [11.166, 9.724, 6.702], [2.099, 3.714, 4.578], [7.871, 4.591, 0.496], [5.77, 1.407, 8.272], [5.552, 5.618, 7.427], [3.108, 3.847, 11.672], [9.888, 5.596, 1.695], [6.71, 1.269, 3.042], [8.235, 6.324, 7.069], [9.897, 8.161, 8.633], [11.863, 7.155, 0.624], [2.308, 1.117, 5.2], [9.672, 1.377, 3.634], [11.229, 3.103, 8.598], [4.093, 8.07, 3.885], [2.493, 6.403, 11.681], [9.415, 8.672, 1.439], [3.006, 10.889, 9.934], [3.236, 10.642, 4.929], [6.174, 0.494, 0.538], [11.437, 2.221, 5.679]]}}, "structure_relaxed_by_dft": {"cubic_cell_side_angstrom": 11.976, "positions_angstrom": {"Ta": [[4.353, 5.971, 9.674], [10.772, 1.077, 10.726], [6.313, 8.318, 8.244], [10.409, 5.621, 8.67], [2.105, 11.069, 2.473], [0.387, 10.204, 9.343], [8.413, 1.901, 0.806], [5.218, 0.505, 5.462], [10.67, 7.036, 5.815], [7.489, 3.751, 8.194], [3.671, 1.378, 2.191], [0.947, 4.753, 1.959], [1.788, 2.854, 7.29], [4.672, 3.089, 6.496], [6.338, 7.212, 5.457], [1.539, 1.924, 9.959], [1.028, 8.908, 4.701], [1.995, 7.678, 2.286], [7.353, 11.402, 7.513], [1.496, 5.025, 9.268], [5.766, 9.756, 5.63], [8.519, 9.064, 6.226], [3.595, 7.967, 6.545], [1.878, 10.366, 7.117], [11.84, 4.391, 11.286], [0.014, 0.527, 7.705], [5.308, 10.793, 2.924], [10.851, 9.584, 11.377], [8.047, 8.85, 10.503], [4.613, 10.475, 7.955], [6.937, 4.563, 5.402], [5.085, 3.135, 3.9], [5.24, 5.752, 0.174], [4.022, 1.318, 11.085], [0.641, 1.969, 3.168], [1.985, 9.059, 11.794]], "W": [[9.676, 6.675, 11.12], [0.144, 11.532, 4.561], [0.759, 7.608, 7.472], [3.999, 3.316, 9.081], [9.833, 11.879, 6.039], [6.736, 9.738, 0.73], [5.626, 3.181, 1.338], [2.768, 8.224, 9.122], [11.827, 9.718, 2.051], [7.747, 11.281, 4.629], [8.441, 11.206, 2.202], [3.581, 5.235, 2.374], [2.843, 5.419, 7.136], [11.353, 7.154, 3.188], [11.062, 0.284, 1.563], [10.661, 3.041, 1.399], [3.288, 0.765, 7.837], [1.528, 6.294, 4.662], [9.578, 4.178, 6.156], [9.273, 3.619, 10.535], [9.648, 10.889, 8.855], [7.7, 1.178, 10.129], [9.242, 1.638, 8.012], [0.211, 4.881, 6.596], [0.26, 7.372, 10.088], [6.215, 3.451, 10.753], [1.266, 2.105, 0.597], [8.672, 6.539, 3.984], [8.193, 3.658, 3.187], [4.241, 5.527, 4.986], [6.125, 10.952, 10.223], [10.042, 9.527, 4.047], [11.066, 4.416, 3.996], [7.107, 8.696, 3.321], [8.768, 11.261, 11.654], [5.029, 8.457, 10.754], [4.561, 8.236, 1.373], [6.154, 5.84, 2.869], [7.331, 7.198, 0.795], [7.558, 1.95, 5.717], [7.309, 6.125, 10.014], [4.099, 10.819, 0.434], [1.199, 11.59, 11.854], [11.213, 9.772, 6.715], [2.107, 3.782, 4.629], [7.836, 4.62, 0.551], [5.817, 1.454, 8.344], [5.561, 5.628, 7.484], [3.114, 3.928, 11.717], [9.914, 5.631, 1.677], [6.79, 1.268, 3.096], [8.251, 6.357, 7.155], [10.006, 8.257, 8.653], [11.876, 7.186, 0.624], [2.414, 1.175, 5.104], [9.717, 1.41, 3.696], [11.264, 3.138, 8.64], [4.121, 8.083, 3.913], [2.502, 6.461, 11.708], [9.383, 8.576, 1.465], [3.043, 10.925, 9.981], [3.235, 10.615, 4.911], [6.215, 0.483, 0.598], [11.478, 2.249, 5.691]]}}, "run_times": ["melt and quench on the learned potential PET-MAD-S 1.6, 6 runs (100 atoms): 5,080 to 9,577 s each on 4 vCPUs (AMD EPYC, Intel Xeon).", "tight r²SCAN relaxation in our DFT code, 6 runs (100 atoms): 35 to 215 s each on 16 vCPUs (AMD EPYC, Intel Xeon).", "r²SCAN relaxations in our DFT code at a strain of each sign, 26 runs (100 atoms): 67 to 193 s each on 16 vCPUs (AMD EPYC, Intel Xeon)."]}